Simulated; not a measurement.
{"formula": "Ca2Rh4Ge3Sb", "space_group": "P-4m2", "property": "plasma frequency and Fermi velocity", "method": {"name": "r²SCAN", "program": "The DFT code and BoltzTraP2 26.3.1", "known_error": "In our tests on 28 metals, its plasma frequencies missed the measured ones by 13% in the median and were mostly too high, most of all in the magnets Fe and FeSn, at 1.7 and 2.6 times the measured."}, "notes": ["BoltzTraP2 interpolated the bands from 276 irreducible k-points. The sums over the Fermi surface are at 300 K, without spin–orbit coupling. The plasma frequency is Drude's, unscreened. All electrons are taken to have one mean free path λ, which isn't calculated. Correlations that make electrons heavier are left out."], "values": {"plasma_frequency_eV": 3.59, "rms_fermi_velocity_1e5_m_per_s": 4.44, "resistivity_times_mean_free_path_1e-16_ohm_m2": 18.5, "lowest_plasma_frequency_eV": 2.5, "highest_plasma_frequency_eV": 4.02, "resistivity_times_mean_free_path_along_best_axis_1e-16_ohm_m2": 14.6, "resistivity_times_mean_free_path_along_worst_axis_1e-16_ohm_m2": 40.3}, "structure": {"cell": {"a": 4.275, "c": 10.196}, "sites": [["Ca", "2g", 0, 0.5, 0.243], ["Rh", "1a", 0, 0, 0], ["Rh", "1b", 0.5, 0.5, 0], ["Rh", "2g", 0, 0.5, 0.6379], ["Ge", "1c", 0.5, 0.5, 0.5], ["Ge", "2g", 0, 0.5, 0.8778], ["Sb", "1d", 0, 0, 0.5]], "relaxed_in": "r²SCAN", "starting_structure": "a calculated one from the Alexandria database"}, "ground_state": {"method": "r²SCAN", "program": "dft", "energy_above_hull_meV_per_atom": 89, "magnetic_order": "none"}, "notes_on_the_results": {"notes": ["The plasma frequency is 4.02 eV in the ab plane and 2.50 along c, with a root mean square of 3.59. On their own k-mesh, these sums have 0.47 states per eV and atom at the Fermi level.", "The resistivity times λ is 14.6 × 10⁻¹⁶ Ω m² in the ab plane and 40.3 along c, with a harmonic mean of 18.5."]}, "run_times": {"this_property": ["r²SCAN single point with band energies (10 atoms, 256 k-points, bands at 50 k-points): 46 s on 4 vCPUs (Intel Xeon).", "r²SCAN single point with band energies, 4 runs (10 atoms, 256 k-points): from 10 s (bands at 126 k-points) to 20 s (bands at 320 k-points) on 16 vCPUs (AMD EPYC), summing to 60 s.", "BoltzTraP2, band interpolation and Boltzmann transport, 3 runs (10 atoms): from 4 s (7 bands, 50 irreducible k-points) to 5 s (9 bands, 276 irreducible k-points) on 4 vCPUs (AMD EPYC), summing to 14 s.", "Together these used 20 vCPU-minutes."]}}